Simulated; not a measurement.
{"formula": "Y12Ni6Au", "space_group": "Im-3", "property": "magnetic ground state among collinear orders", "method": {"name": "r²SCAN", "program": "dft", "known_error": "On metals with no moment on V to Ni or in an f shell in our tests, it told rightly whether a magnet has a net moment or is an antiferromagnet in 4 of 7, gave moments to 7 of 18 that have no magnetic order, and made weak magnets' moments several times too large. Its competing phases and elements may have used any of our builds. Put on one zero, their energies agreed within 0.13 meV per atom in nine of ten, but about one magnetic run in fifty ended in another state."}, "notes": ["The moments are spins alone, and a site's is that within a sphere whose radius is about 0.4 of its atom's shortest bond.", "The values with spin–orbit coupling rest on a further run, with no atom moved and the spins started along c. All the others leave it out."], "caution": "Some of these results are doubtful; see the notes after them.", "structure": {"cell": {"a": 9.646}, "sites": [["Y", "24g", 0, 0.1864, 0.3009], ["Ni", "12e", 0.1225, 0, 0.5], ["Au", "2a", 0, 0, 0]], "relaxed_in": "r²SCAN", "starting_structure": "a calculated one from the Alexandria database"}, "values": {"magnetic_order": "ferromagnetic", "kind_of_order_is_decided_in_this_method": false, "net_moment_μB_per_formula_unit": 3.06, "magnetisation_T": 0.08, "site_moments_μB": {"Y": 0.05, "Ni": 0.07, "Au": 0.09}, "spin_polarisation_at_fermi_level_percent": -22, "with_spin_orbit": {"net_spin_moment_μB_per_formula_unit": 2.65}, "without_it_on_the_same_k_points": {"net_spin_moment_μB_per_formula_unit": 3.15}, "list_of_orders": [{"order": "parallel spins", "energy_meV_per_magnetic_atom": 0}, {"order": "no moments", "energy_meV_per_magnetic_atom": 1.2}]}, "ground_state": {"method": "r²SCAN", "program": "dft", "energy_above_hull_meV_per_atom": 30}, "notes_on_the_results": {"notes": ["By their coarse meshes of k-points, the list's energies can be several meV off.", "The polarisation is averaged over about 0.1 eV, and is negative since it favours the minority spin.", "The magnetic order is undecided, since the lowest states are too close to rank with confidence. One of them has no moments, and the values are for another. DFT often gives a metal weak moments that the real one lacks, so this one's may not be real.", "This is the lowest state found from eight collinear starts. The list's distances and energies, per Y or Ni or Au atom, are from rougher runs with fewer k-points, on the structure relaxed from parallel spins. With the full k-points, and relaxed only where that promised a gain, the best other state lies 1.6 meV per Y or Ni or Au atom higher."]}}